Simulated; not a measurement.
{"formula": "Ba12SrAu7", "space_group": "R-3", "property": "Bader charges", "method": {"name": "r²SCAN, with Bader's analysis of the density", "program": "our DFT code", "known_error": "In our tests on over 100 crystals, our DFT code's and VASP's mean charges of an element differed by 0.01 e in the median, and by about 0.3 e at most, in perchlorates, where our DFT code's match a calculation with all the electrons."}, "notes": ["Sites are numbered by element in the order of the structure's list, and are given only where an element's atoms differ by 0.05 e or more.", "A Bader charge is not an oxidation state: in a salt it's usually smaller, and in an alloy it also counts how the atoms share the space.", "Our own script averages the atoms' charges, and gives any maximum of the density on a bond between two like atoms of a non-metal or metalloid to those atoms.", "Electrons between the atoms, as in an electride, count as an atom's unless the density has a maximum there.", "The values leave out spin–orbit coupling."], "values": {"mean_charges_e": {"Ba": 0.84, "Sr": 1.4, "Au": -1.63}, "charges_of_unlike_sites_e": {"Au1": -1.7, "Au2": -1.62}, "mean_basin_volumes_Å3": {"Ba": 48.7, "Sr": 22.0, "Au": 49.5}}, "structure": {"cell": {"a": 16.928, "c": 11.513}, "sites": [["Ba", "18f", 0.0256, 0.4398, 0.662], ["Ba", "18f", 0.0481, 0.8785, 0.3254], ["Sr", "3a", 0, 0, 0], ["Au", "3b", 0, 0, 0.5], ["Au", "18f", 0.0485, 0.8687, 0.8391]], "relaxed_in": "r²SCAN", "starting_structure": "a calculated one from the Alexandria database"}, "ground_state": {"method": "r²SCAN", "program": "our DFT code", "energy_above_hull_meV_per_atom": 15, "magnetic_order": "none"}, "run_times": {"this_property": ["Our DFT code, r²SCAN single point with Bader charges (20 atoms, 5×5×5 k-mesh): 45 s on 16 vCPUs (Intel Xeon)."]}}